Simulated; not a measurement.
{"formula": "C8H6Br4", "space_group": "P-1", "property": "band gap under pressure", "method": {"name": "r²SCAN+rVV10, from cells of slightly less and more volume with the shape and atoms relaxed, at 0 K", "program": "dft", "known_error": "In our tests of r²SCAN on nine mostly stiff crystals without moments, the gap's dE/d ln V was on average 1.0 eV from the measured one and its dE/dP 7 meV per GPa, though a soft crystal's error per GPa can be many times that."}, "notes": ["Its molecules, chains or layers are only weakly bound to one another, so the modulus, and any slope per GPa, is rough.", "The remaining notes are on the crystal's structure and ground state.", "In a crystal of molecules, the gap in r²SCAN+rVV10 was typically 35 to 45% narrower than by G₀W₀ in our tests."], "values": {"gap_slope_with_pressure_meV_per_GPa": -162, "gap_slope_with_log_volume_eV": 1.77, "least_direct_gap_slope_with_log_volume_eV": 1.2, "hydrostatic_bulk_modulus_GPa": 11.0}, "structure": {"cell": {"a": 4.272, "b": 7.339, "c": 8.697, "alpha": 72.47, "beta": 83.65, "gamma": 85.02}, "sites": [["C", "2i", 0.0084, 0.2078, 0.1458], ["C", "2i", 0.2606, 0.0995, 0.074], ["C", "2i", 0.3708, 0.1747, 0.9114], ["C", "2i", 0.3951, 0.9229, 0.1609], ["H", "2i", 0.1393, 0.882, 0.7557], ["H", "2i", 0.1325, 0.6951, 0.9444], ["H", "2i", 0.2688, 0.3109, 0.8416], ["Br", "2i", 0.1925, 0.3783, 0.2484], ["Br", "2i", 0.2559, 0.8096, 0.3812]], "relaxed_in": "r²SCAN+rVV10", "starting_structure": "a measured one from the Crystallography Open Database"}, "ground_state": {"method": "r²SCAN+rVV10", "program": "dft", "energy_above_hull_meV_per_atom": 141, "band_gap_eV": 3.11, "magnetic_order": "none"}, "notes_on_the_results": {"notes": ["With 2% less and more volume (steps of 0.02 in ln V), and the shape and atoms relaxed, the pressure changes by +0.24 and −0.20 GPa, which is a bulk modulus of 11.0 GPa. Each 1% of volume changes a by 0.44%, b by 0.29% and c by 0.29%, and the angles too.", "The r²SCAN+rVV10 gap changes by −36 meV when squeezed and by +35 meV when stretched, so dE/d ln V is 1.77 eV and dE/dP is −161.8 meV per GPa.", "The least direct gap changes by −24 meV when squeezed and by +24 meV when stretched, so its dE/d ln V is 1.20 eV and its dE/dP is −109.7 meV per GPa."]}, "run_times": {"this_property": ["r²SCAN+rVV10 relaxation in a fixed cell, 11 runs (18 atoms, 160 k-points): from 8 s (2 steps) to 38 s (7 steps) on 16 vCPUs, summing to 3.4 min.", "r²SCAN+rVV10 single point with band energies, 3 runs (18 atoms, bands at 67 k-points): from 6 s (36 k-points) to 10 s (48 k-points) on 16 vCPUs (AMD EPYC), summing to 22 s.", "Together these used 60 vCPU-minutes."]}}